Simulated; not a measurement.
{"formula": "CsHS2O7", "space_group": "P-1", "property": "electric field gradients and quadrupole couplings", "method": {"name": "r²SCAN", "program": "dft", "known_error": "In our tests on 74 crystals, 83 quadrupole couplings of various elements lay typically 10% from the measured ones, and within 25% four times in five, though small ones can be far off."}, "notes": ["The gradients are for atoms at rest. Vzz is the tensor's principal value of largest size. A coupling is the size of eQVzz/h, for the isotope's tabulated quadrupole moment Q (Stone, IAEA, INDC(NDS)-0833, 2021). A site's number counts its element's sites in the structure's order.", "Our tests had no ²H. Where water or a CH₃, NH₃ or NH₄ group turns, a measured coupling is an average, and can be far smaller.", "The remaining notes are on the crystal's structure and ground state.", "The gap in r²SCAN is typically 20 to 30% too narrow, by our tests."], "caution": "Some of these results are doubtful; see the notes after them.", "values": {"sites": {"Cs": {"Vzz_1e21_V_per_m2": -3.13, "asymmetry": 0.83, "isotope": "133Cs", "quadrupole_coupling_size_MHz": 0.26, "highest_NQR_line_MHz": 0.052}, "H": {"Vzz_1e21_V_per_m2": 2.34, "asymmetry": 0.15, "isotope": "2H", "quadrupole_coupling_size_MHz": 0.162, "highest_NQR_line_MHz": 0.127}, "S1": {"Vzz_1e21_V_per_m2": -7.43, "asymmetry": 0.71, "isotope": "33S", "quadrupole_coupling_size_MHz": 12.5, "highest_NQR_line_MHz": 6.73}, "S2": {"Vzz_1e21_V_per_m2": 8.91, "asymmetry": 0.15, "isotope": "33S", "quadrupole_coupling_size_MHz": 14.9, "highest_NQR_line_MHz": 7.5}, "O1": {"Vzz_1e21_V_per_m2": 15.1, "asymmetry": 0.66, "Vzz_axis": "at 48° to the line to its nearest atom, an H", "isotope": "17O", "quadrupole_coupling_size_MHz": 9.36, "highest_NQR_line_MHz": 2.62}, "O2": {"Vzz_1e21_V_per_m2": 12.2, "asymmetry": 0.04, "Vzz_axis": "towards a neighbouring S", "isotope": "17O", "quadrupole_coupling_size_MHz": 7.54, "highest_NQR_line_MHz": 2.26}, "O3": {"Vzz_1e21_V_per_m2": 12.2, "asymmetry": 0.06, "Vzz_axis": "towards a neighbouring S", "isotope": "17O", "quadrupole_coupling_size_MHz": 7.57, "highest_NQR_line_MHz": 2.27}, "O4": {"Vzz_1e21_V_per_m2": 12.5, "asymmetry": 0.29, "Vzz_axis": "towards a neighbouring S", "isotope": "17O", "quadrupole_coupling_size_MHz": 7.73, "highest_NQR_line_MHz": 2.28}, "O5": {"Vzz_1e21_V_per_m2": 13.2, "asymmetry": 0.35, "Vzz_axis": "towards a neighbouring S", "isotope": "17O", "quadrupole_coupling_size_MHz": 8.17, "highest_NQR_line_MHz": 2.39}, "O6": {"Vzz_1e21_V_per_m2": 12.6, "asymmetry": 0.25, "Vzz_axis": "towards a neighbouring S", "isotope": "17O", "quadrupole_coupling_size_MHz": 7.81, "highest_NQR_line_MHz": 2.31}, "O7": {"Vzz_1e21_V_per_m2": 16.8, "asymmetry": 0.76, "Vzz_axis": "at 26° to its shortest bond (to S)", "isotope": "17O", "quadrupole_coupling_size_MHz": 10.4, "highest_NQR_line_MHz": 2.85}}}, "structure": {"cell": {"a": 5.422, "b": 7.992, "c": 8.808, "alpha": 93.66, "beta": 103.41, "gamma": 106.1}, "sites": [["Cs", "2i", 0.202, 0.3117, 0.1364], ["H", "2i", 0.1856, 0.8902, 0.3453], ["S", "2i", 0.1506, 0.3056, 0.6175], ["S", "2i", 0.482, 0.1383, 0.8208], ["O", "2i", 0.1001, 0.8534, 0.4339], ["O", "2i", 0.157, 0.4047, 0.7606], ["O", "2i", 0.1847, 0.3893, 0.4831], ["O", "2i", 0.2399, 0.0318, 0.849], ["O", "2i", 0.3524, 0.9589, 0.2282], ["O", "2i", 0.3731, 0.7085, 0.0641], ["O", "2i", 0.3903, 0.2202, 0.6521]], "relaxed_in": "r²SCAN", "starting_structure": "a calculated one from the Materials Project"}, "ground_state": {"method": "r²SCAN", "program": "dft", "energy_above_hull_meV_per_atom": 0, "magnetic_order": "none"}, "notes_on_the_results": {"notes": ["By Löwdin's projections, O1's p orbital along the axis of Vzz holds 1.38 electrons, and the two across it 1.79 each on average; O5's p orbital along the axis of Vzz holds 1.43 electrons, and the two across it 1.76 each on average; O7's p orbital along the axis of Vzz holds 1.36 electrons, and the two across it 1.78 each on average. These counts move charge from anions to cations, so they compare only between sites with like neighbours, and to about 0.03 electron. In our tests such counts followed large changes of a gradient, but not always those of about 10%.", "Where the asymmetry is near 1, Vzz's sign and axis say little."]}, "run_times": {"this_property": ["r²SCAN single point with electric field gradients (22 atoms, 112 k-points): 11 s on 16 vCPUs (AMD EPYC).", "r²SCAN single point (22 atoms, 112 k-points): 22 s on 16 vCPUs (AMD EPYC).", "Together these used 8.8 vCPU-minutes."]}}